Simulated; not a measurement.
{"formula": "MoO(P2O7)", "space_group": "C2/m", "property": "relaxed structure and formation energy", "method": {"name": "r²SCAN+rVV10", "program": "dft", "known_error": "On layered crystals in our tests, it missed measured formation enthalpies by 0.08 eV per atom and volumes by 1.9% on average. Its competing phases and elements may have used any of our builds. Put on one zero, their energies agreed within 0.13 meV per atom in nine of ten, but about one magnetic run in fifty ended in another state."}, "notes": ["A learned potential took the relaxation's first steps, and DFT finished it. No distortion of lower symmetry was looked for, except any that an order of spins or orbitals brings, so the crystal may be unstable against one.", "The hull is built from a list of measured and predicted phases of these elements, in the same method. Most of those were relaxed by a learned potential and then loosely by DFT, which in a few left the potential's cell as it was.", "In our tests the cohesive energies of 22 transition metals missed by 0.4 eV per atom on average, and a compound carries its elements' errors in proportion.", "A label such as P1 counts that element's sites, in the structure's order.", "The formation energy is relative to bcc Mo, black P (measured enthalpies usually start from red P or else from white P, which lies higher) and O₂ molecules.", "The gap in r²SCAN+rVV10 is typically 20 to 30% too narrow, by our tests."], "values": {"formation_energy_eV_per_atom": -2.211, "energy_above_hull_meV_per_atom": 0, "cohesive_energy_eV_per_atom": 5.47, "band_gap_eV": 1.71, "gap_is_direct": true, "least_direct_gap_eV": 1.71, "density_g_per_cm3": 3.6, "volume_Å3_per_atom": 11.98, "magnetic_order": "none", "dimensions_of_bonding": 2, "is_polar": false, "nearest_neighbours_Å": {"P–O": 1.46, "Mo–O": 1.66}, "neighbours": {"Mo": "6 O (1 at 1.66 and 5 at 1.91 to 2.15 Å) [MoO₆ octahedron, uneven bonds, angles 84 to 96°]", "P1 and P2": "4 O at 1.46 to 1.59 Å", "O1": "1 Mo at 1.66 Å", "O2": "1 P at 1.46 Å", "O3 and O6": "1 P at 1.48 to 1.54 Å and 1 Mo at 1.94 to 2.15 Å (P–O–Mo 152 to 174°)", "O4": "2 P at 1.57 and 1.59 Å (142° apart)", "O5": "1 P at 1.56 Å and 1 Mo at 1.91 Å (P–O–Mo 151°)"}, "lowest_mixture_of_other_formulas": [{"formula": "Mo2O3(PO4)2", "space_group": "Pnma", "share_of_atoms": 0.682, "formation_energy_eV_per_atom": -2.215, "structure_is_by_analogy": true}, {"formula": "P2O5", "space_group": "Pnma", "share_of_atoms": 0.318, "formation_energy_eV_per_atom": -2.163, "structure_is_from": "the Materials Project"}], "energy_above_that_mixture_meV_per_atom": -13}, "structure": {"cell": {"a": 15.203, "b": 5.151, "c": 6.902, "beta": 102.74}, "sites": [["Mo", "4i", 0.0976, 0, 0.2933], ["P", "4i", 0.3371, 0, 0.9534], ["P", "4i", 0.3421, 0, 0.3881], ["O", "4i", 0.0144, 0, 0.7583], ["O", "4i", 0.2392, 0, 0.8815], ["O", "4i", 0.2428, 0, 0.3633], ["O", "4i", 0.3747, 0, 0.1876], ["O", "8j", 0.1106, 0.2649, 0.1085], ["O", "8j", 0.1111, 0.2623, 0.5003]], "relaxed_in": "r²SCAN+rVV10", "before_relaxation": {"source": "a guess, made by putting other elements into another crystal's structure, and relaxing or resizing it with learned potentials", "space_group": "C2/m", "cell": {"a": 16.066, "b": 5.17, "c": 6.898, "beta": 101.95}, "sites": [["Mo", "4i", 0.1052, 0, 0.2956], ["P", "4i", 0.3339, 0, 0.9541], ["P", "4i", 0.3365, 0, 0.3867], ["O", "4i", 0.0005, 0, 0.7506], ["O", "4i", 0.2418, 0, 0.8851], ["O", "4i", 0.2427, 0, 0.36], ["O", "4i", 0.3695, 0, 0.1875], ["O", "8j", 0.1171, 0.2645, 0.11], ["O", "8j", 0.12, 0.2626, 0.5015]]}}, "notes_on_the_results": {"notes": ["Through its 6 O, Mo shares corners with 5 P. Through its 4 O, P1 shares corners with 2 Mo and 1 P (P–O–P 142°). Through its 4 O, P2 shares corners with 3 Mo and 1 P (P–O–P 142°).", "The strongest bonds, judged by their lengths, form layers, and the shortest contact between those is O–O at 2.88 Å.", "Another structure of this formula, one from the Materials Project in space group P2_12_12, lies 5 meV per atom below the crystal, which counts as a tie, and its volume is about 3% larger.", "No moments survive from a start with parallel spins.", "The band gap is direct, at the zone-boundary point k = (1, 0, 0). Here k is in the reciprocal axes of the conventional cell."]}, "run_times": {"relaxation_and_ground_state": ["The learned potential PET-MAD, first guess at the structure, which DFT may not use (22 atoms): 25 s on 4 vCPUs (AMD EPYC).", "r²SCAN+rVV10 single point (22 atoms, 36 k-points, spin-polarised): 8 s on 16 vCPUs (AMD EPYC).", "r²SCAN+rVV10 relaxation, 3 runs (22 atoms): from 8 s (48 k-points, 2 steps) to 14 s (36 k-points, 11 steps) on 16 vCPUs (AMD EPYC), summing to 35 s.", "r²SCAN+rVV10 single point with band energies (22 atoms, 48 k-points, bands at 77 k-points): 11 s on 16 vCPUs (AMD EPYC).", "r²SCAN+rVV10 single point with band energies (22 atoms, 48 k-points, bands at 5 k-points): 20 s on 4 vCPUs (AMD EPYC).", "Together these used 17 vCPU-minutes."]}}